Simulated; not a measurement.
{"formula": "Rb2LiDyBr6", "space_group": "Fm-3m", "property": "Bader charges", "method": {"name": "r²SCAN+rVV10, with Bader's analysis of the density", "program": "our DFT code", "known_error": "In our tests on ten compounds of lanthanides with 4f in the core, our DFT code's charge on the lanthanide was 0.03 to 0.08 e higher than VASP's, and no other element's differed by more."}, "notes": ["A Bader charge is not an oxidation state: in a salt it's usually smaller, and in an alloy it also counts how the atoms share the space.", "Our own script averages the atoms' charges, and gives any maximum of the density on a bond between two like atoms of a non-metal or metalloid to those atoms.", "The remaining notes are on the crystal's structure and ground state.", "Dy is calculated as trivalent, with its 4f electrons held in the core, so their moment and levels are left out. Its PAW file is pslibrary's, regenerated with an added f projector that was set by agreement with VASP.", "The gap in r²SCAN+rVV10 is usually too narrow, but the 4f levels that are left out, above all Pr's and Tb's, can really lie inside a wide gap, and make the real one narrower still."], "structure": {"cell": {"a": 10.848}, "sites": [["Rb", "8c", 0.25, 0.25, 0.25], ["Li", "4a", 0, 0, 0], ["Dy", "4b", 0.5, 0.5, 0.5], ["Br", "24e", 0.246, 0, 0]], "relaxed_in": "r²SCAN+rVV10", "starting_structure": "a calculated one from the Materials Project"}, "values": {"mean_charges_e": {"Rb": 0.88, "Li": 0.91, "Dy": 2.01, "Br": -0.78}, "mean_basin_volumes_Å3": {"Rb": 30.8, "Li": 3.7, "Dy": 15.4, "Br": 39.7}}, "ground_state": {"method": "r²SCAN+rVV10", "program": "our DFT code", "energy_above_hull_meV_per_atom": 11, "magnetic_order_without_4f_moments": "none"}, "run_times": {"this_property": ["Our DFT code, r²SCAN+rVV10 single point with Bader charges (10 atoms, 5×5×5 k-mesh): 14 s on 4 vCPUs (AMD EPYC)."]}}